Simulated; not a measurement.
{"formula": "KCaBO3", "space_group": "P6_3/mmc", "property": "orbital make-up of the electronic states", "method": {"name": "r²SCAN, with Löwdin's projections of the states", "program": "our DFT code", "known_error": "In our tests on 61 crystals, our DFT code and VASP agreed within 0.05 eV on a centre and 1 point on a share nine times in ten, but another choice of orbitals often changes a share by 10 to 60% of itself, and typically moves a centre by 0.1 eV, or by 0.3 for an early metal's d and 0.7 for a metal's p."}, "notes": ["Our DFT code projects the states on free atoms' orbitals, made orthogonal by Löwdin's method, and our own script averages over energy, so counts and shares are approximate.", "A shell's centre is the mean energy of the middle 80% of its filled states, over all its element's atoms, and its marks are the means around their 10% and 90% points. Its count includes its share of the bonds, so a formally empty shell has one too.", "What a shell has below the lowest energy that is counted, as in the 2s bands of N, O and F, is left out, so its count can be short.", "Energies are from the valence-band top, and states are counted down to −12 eV, or −17 for K 3p. A shell may have gaps between its marks, so its centre is a mean and needn't be a level. Weight in a distant band can pull a mark far out, and the centre too.", "The shares of the highest filled and the lowest empty state are means over any states that are degenerate with them. Those within 0.3 eV can differ, since a flatter band nearby can outweigh that state.", "The empty d shell of Ca is projected on for the shares, and not for the counts.", "The d shell of Ca is wide enough to take in part of the neighbours' states, so its weight in the filled states can be too high.", "The remaining notes are on the crystal's structure and ground state.", "The gap in r²SCAN is typically 20 to 30% too narrow, by our tests."], "caution": "Some of these results are doubtful; see the notes after them.", "structure": {"cell": {"a": 5.476, "c": 6.213}, "sites": [["K", "2c", "1/3", "2/3", 0.25], ["Ca", "2a", 0, 0, 0], ["B", "2d", "1/3", "2/3", 0.75], ["O", "6h", 0.8129, 0.6258, 0.25]], "relaxed_in": "r²SCAN", "starting_structure": "a calculated one from the Alexandria database"}, "values": {"filled_shells": {"K 3p": {"electrons_per_atom": 6.0, "centre_eV": -12.24, "lower_mark_eV": -12.4, "upper_mark_eV": -12.1}, "B 2p": {"electrons_per_atom": 1.1, "centre_eV": -4.24, "lower_mark_eV": -4.7, "upper_mark_eV": -3.8}, "O 2p": {"electrons_per_atom": 5.1, "centre_eV": -2.62, "lower_mark_eV": -5.3, "upper_mark_eV": -0.8}}, "shares_within_0.3_eV_of_the_valence_band_top_percent": {"O 2p": 98, "Ca 3d": 1, "the rest": 1}, "shares_within_0.3_eV_of_the_conduction_band_bottom_percent": {"Ca 3d": 29, "O 2p": 2, "the rest": 70}, "shares_of_the_highest_filled_state_percent": {"O 2p": 99, "the rest": 1}, "shares_of_the_lowest_empty_state_percent": {"Ca 3d": 27, "the rest": 73}}, "ground_state": {"method": "r²SCAN", "program": "our DFT code", "energy_above_hull_meV_per_atom": 0, "magnetic_order": "none"}, "notes_on_the_results": {"notes": ["The highest energy at which K 3p holds most of the states is −12.03 eV, and the next band begins 5.50 eV above that.", "The rest of the states lies in shells that aren't named, such as most elements' outer s, or in no orbital, as between the atoms. At the conduction-band bottom it is so large that the named shells are a poor description. Most metals' empty p shells aren't projected on, so their neighbours' counts and shares take in part of that weight."]}, "run_times": {"this_property": ["Our DFT code, r²SCAN single point with density of states, 2 runs (12 atoms, 144 k-points, 1,296-point k-mesh for the density of states): 12 to 13 s each on 16 vCPUs (Intel Xeon).", "Of these, the runs added for the analysis of the shells (methods run: r²SCAN) used 3.2 vCPU-minutes.", "Of these, the runs added for the analysis of the band edges (methods run: r²SCAN) used 3.5 vCPU-minutes.", "A calculation may also rest on runs that weren't added for it."]}}